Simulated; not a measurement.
{"formula": "TbNi(SO4)(OH)3", "space_group": "P2_12_12_1", "property": "Bader charges", "method": {"name": "r²SCAN+U (U = 2.4 eV on Ni), with Bader's analysis of the density", "program": "our DFT code", "known_error": "In our tests on ten compounds of lanthanides with 4f in the core, our DFT code's charge on the lanthanide was 0.03 to 0.08 e higher than VASP's, and no other element's differed by more."}, "notes": ["Sites are numbered by element in the order of the structure's list, and are given only where an element's atoms differ by 0.05 e or more.", "A Bader charge is not an oxidation state: in a salt it's usually smaller, and in an alloy it also counts how the atoms share the space.", "Our own script averages the atoms' charges, and gives any maximum of the density on a bond between two like atoms of a non-metal or metalloid to those atoms.", "The remaining notes are on the crystal's structure and ground state.", "A real form can lie above another if it is made at high pressure or temperature. DFT can also misrank two forms, as r²SCAN puts rutile above anatase, and hcp Co above bcc.", "Tb is calculated as trivalent, with its 4f electrons held in the core, so their moment and levels are left out. Its PAW file is pslibrary's, regenerated with an added f projector that was set by agreement with VASP.", "Tb's filled 4f level can really lie above the anions' bands, and narrow the gap greatly.", "In our tests on oxides of divalent Mn or Ni, the gap in r²SCAN with a U was mostly too narrow, by up to 1.8 eV.", "r²SCAN+U can choose the wrong magnetic order, or give one to a crystal that really has none."], "caution": "The crystal's structure or ground state is in some doubt; see the notes after the results.", "values": {"mean_charges_e": {"Tb": 2.32, "Ni": 1.37, "H": 0.58, "S": 4.1, "O": -1.36}, "charges_of_unlike_sites_e": {"O1": -1.43, "O2": -1.28, "O3": -1.28, "O4": -1.45, "O5": -1.44, "O6": -1.26, "O7": -1.4}, "mean_basin_volumes_Å3": {"Tb": 13.5, "Ni": 8.9, "H": 2.9, "S": 3.4, "O": 14.1}}, "structure": {"cell": {"a": 6.19, "b": 6.52, "c": 13.316}, "sites": [["Tb", "4a", 0.2249, 0.1868, 0.4231], ["Ni", "4a", 0.0352, 0.2573, 0.9951], ["H", "4a", 0.0507, 0.0393, 0.6192], ["H", "4a", 0.0869, 0.9612, 0.1013], ["H", "4a", 0.1989, 0.7511, 0.3481], ["S", "4a", 0.2201, 0.525, 0.6823], ["O", "4a", -0.002, 0.9389, 0.8059], ["O", "4a", 0.0068, 0.562, 0.9474], ["O", "4a", 0.0244, 0.9541, 0.035], ["O", "4a", 0.1327, 0.6353, 0.1449], ["O", "4a", 0.1984, 0.3971, 0.2785], ["O", "4a", 0.2067, 0.8271, 0.4099], ["O", "4a", 0.2166, 0.6986, 0.6077]], "relaxed_in": "r²SCAN+U (U = 2.4 eV on Ni)", "starting_structure": "a measured one from the Crystallography Open Database"}, "ground_state": {"method": "r²SCAN+U", "program": "our DFT code", "energy_above_hull_meV_per_atom": 8, "magnetic_order_without_4f_moments": "ferromagnetic", "kind_of_order_is_decided_in_this_method": false}, "notes_on_the_results": {"notes": ["The remaining notes are on the crystal's structure and ground state.", "The crystal lies 8 meV per atom above another structure of this formula, a measured one (COD 1508439) in space group Pnma.", "The magnetic order is undecided, since the lowest states are too close to rank with confidence."]}, "run_times": {"this_property": ["Our DFT code, r²SCAN+U single point with Bader charges (52 atoms, 72 k-points, spin-polarised): 2.7 min on 16 vCPUs (AMD EPYC)."]}}